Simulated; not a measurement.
{"formula": "Ba2NiWO6", "space_group": "Fm-3m", "property": "sound speeds, the Debye temperature, and rough estimates of the thermal conductivity", "method": {"name": "Christoffel's equation for sound, starting from the crystal as relaxed in MS2", "program": "VASP 6.6.1", "run_in": "MS2", "by_quantity": ["Debye temperature, longitudinal speed of sound, transverse speed of sound: MS2, from the elastic constants"], "in_general": "The elastic constants, from strained cells in the ground state's own method, give the speeds and the Debye temperature. Cahill's model gives the conductivity of a glass, and Slack's formula a rough one for the crystal, with no scattering calculated and the anharmonicity guessed from Poisson's ratio. In our test on 51 measured crystals, with r²SCAN's elastic constants, Slack's was typically off by a factor of 2.6, either way. The ground state's own program gives the stresses. Our own scripts fit the elastic constants to them, and apply the published formulas."}, "structure": {"cell": {"a": 8.048}, "sites": [["Ba", "8c", 0.25, 0.25, 0.25], ["Ni", "4a", 0, 0, 0], ["W", "4b", 0.5, 0.5, 0.5], ["O", "24e", 0.2605, 0, 0]], "relaxed_in": "MS2", "starting_structure": "a measured one from the Crystallography Open Database"}, "values": {"longitudinal_sound_speed_of_a_polycrystal_in_km/s": 5.6, "shear_sound_speed_of_a_polycrystal_in_km/s": 3.11, "Debye_mean_of_the_sound_speeds_in_km/s": 3.45, "highest_sound_speed_in_any_direction_in_km/s": 5.81, "lowest_sound_speed_in_any_direction_in_km/s": 2.73, "acoustic_impedance_of_a_polycrystal_in_MRayl": 43.7, "Debye_temperature_from_the_elastic_constants_in_K": 436, "least_lattice_thermal_conductivity_at_300_K_by_Cahill's_model_in_W/(m_K)": 1.03, "lattice_thermal_conductivity_at_300_K_by_Slack's_formula_in_W/(m_K)": 10.0}, "notes_on_the_results": {"notes": ["Sound, from the elastic constants by VASP's MS2: in a polycrystal 5.60 km/s lengthwise and 3.11 in shear, from a bulk modulus of 144 GPa, a shear modulus of 75.4 GPa and a density of 7.81 g/cm³. Its acoustic impedance is 43.7 MRayl.", "The three waves' speeds in km/s are 5.33, 3.39 and 3.39 along a. Over all directions they range from 2.73 to 5.81.", "Debye temperature: 436 K, from a mean speed of 3.45 km/s, which is over the single crystal's directions and weights the slowest waves most.", "Cahill's model gives 1.03 W/(m K) at 300 K for the conductivity that its lattice would have as a glass, which is roughly the least that it could have.", "Slack's formula gives 10 W/(m K) at 300 K, for 10 atoms in the primitive cell and a Grüneisen parameter of 1.64, which is only guessed from Poisson's ratio, 0.28. No scattering of phonons was calculated."]}, "run_times": {"this_calculation": ["The learned potential PET-OMat, finite-difference Hessian to precondition DFT's relaxation, 6 runs (20 atoms): 15 to 17 s each on 4 vCPUs (AMD EPYC), summing to 95 s.", "VASP, MS2 relaxation in a fixed cell for the elastic constants, 5 runs (20 atoms, 108 k-points, spin-polarised): from 60 min (3 steps) to 76 min (4 steps) on 32 vCPUs (AMD EPYC), summing to 5.8 h.", "VASP, MS2 relaxation in a fixed cell for the elastic constants (20 atoms, 108 k-points, spin-polarised, 2 steps): 65 min on 16 vCPUs (AMD EPYC).", "Together these used 202 vCPU-hours."]}}